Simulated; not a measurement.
{"material": "amorphous Ga₀.₉Ti₀.₁O₁.₅₅ on GaN", "family": "amorphous insulators on GaN and silicon carbide", "design": {"channel": "GaN", "host": "Ga", "guest": "Ti", "share": 0.1, "nitrogen": 0}, "what": "one periodic stack of amorphous Ga₀.₉Ti₀.₁O₁.₅₅ and GaN(0001), with two interfaces", "formula": "Ga164Ti5H18N120O85", "method": "Quenched from the melt with the learned potential PET-MAD, and partly relaxed in r²SCAN with the channel's inner planes held. The barriers use this stack's line-up, HSE06 edges for the channel, and dielectric-dependent PBE0 edges for the vibrating glass. The channel is two mirrored halves, whose backs are capped with hydrogen and face each other across a gap.", "check_against_measurements": {"summary": "Barriers for holes were compared with 18 photoemission values from three groups, mostly of simple oxides on GaN. A change of insulator within one group's values was 0.63 eV off, against 1.03 eV for predicting no change, but among the metal oxides alone it was hardly better than predicting no change. Barriers for electrons failed the same check (1.6 eV off, no better than no change), and oxynitrides, the interface's own dipole and the other properties are unchecked.", "properties": {"barrier for holes": {"bar": "missed, with an error in a change of 0.63 eV, where 0.5 was allowed and predicting no change gives 1.03", "least_change_taken_as_resolved": "0.65 eV"}}, "failed": {"barrier for electrons": "an error in a change of 1.63 eV, against a bar of 0.50 and 1.60 for predicting no change"}}, "known_limit": "Against 12 measured cases on GaN and SiC, ten of this method's conduction edges were within about 0.8 eV, as often high as low. MgO's was about 3 eV too low, and that of an oxide of Al and Ti 1.5 eV too high. So a change in the barrier for electrons between insulators was no better than predicting none.", "caveats": ["By our own rule, a cell is partly crystallised if its cations' strongest Bragg peak is over half a perfect crystal's. Glassy ones have 0.15 to 0.4 of it, and some lie between.", "The hybrid's gaps of these glasses can miss those of real films by about 2 eV either way. Silica's is 9.9 eV against a measured 8.9 (Afanas'ev and Stesmans, 2000), and MgO's barriers on GaN are 2.3 eV for holes and 0.1 for electrons, against a measured 1.2 and 2.8 (Supardan and colleagues, 2019)."], "against_photoemission": "This very pair wasn't compared. In the check's Ga₂O₃ on GaN, the insulator's conduction edge over the channel's valence edge is 0.38 eV below one group's measured value, and the barrier for holes is within 0.1 eV of one group's measured value. This design may miss by another amount.", "quench_ps": 13.8, "partly_crystallised": false, "strongest_bragg_peak_of_the_cations": 0.208, "barriers_ev": {"electrons": 0.153, "holes": 1.532}, "r2scan_gap_at_one_k_point_ev": 2.388, "largest_force_left_ev_angstrom": 0.05, "structure_from_learned_potential": {"lattice_angstrom": [[9.567, 5.524, 0.0], [-9.567, 5.524, 0.0], [0.0, 0.0, 46.941]], "sites_fractional": [["Ga", 0.9896, 0.4903, 0.5966], ["Ga", 0.164, 0.8236, 0.5999], ["Ga", 0.9974, 0.9965, 0.5979], ["Ga", 0.1644, 0.3323, 0.5988], ["Ga", 0.3334, 0.6646, 0.5975], ["Ga", 0.3303, 0.1673, 0.5986], ["Ga", 0.5004, 0.5015, 0.5964], ["Ga", 0.6651, 0.8312, 0.5972], ["Ga", 0.4943, 0.9955, 0.5978], ["Ga", 0.6625, 0.3306, 0.5952], ["Ga", 0.8334, 0.6678, 0.5976], ["Ga", 0.8288, 0.1615, 0.5965], ["N", 0.1622, 0.6582, 0.5845], ["N", 0.3271, 0.9968, 0.5859], ["N", 0.1638, 0.1654, 0.5846], ["N", 0.331, 0.4974, 0.5841], ["N", 0.4981, 0.8314, 0.5833], ["N", 0.4952, 0.3317, 0.5836], ["N", 0.6672, 0.6671, 0.5835], ["N", 0.8316, 0.9963, 0.5838], ["N", 0.6606, 0.1618, 0.5832], ["N", 0.8286, 0.4996, 0.5832], ["N", 0.0039, 0.8325, 0.5843], ["N", 0.9968, 0.3281, 0.5839], ["Ga", 0.1663, 0.6659, 0.5428], ["Ga", 0.3321, 0.9994, 0.5433], ["Ga", 0.1663, 0.1666, 0.543], ["Ga", 0.3326, 0.4995, 0.5426], ["Ga", 0.5, 0.8332, 0.5423], ["Ga", 0.4989, 0.3329, 0.5422], ["Ga", 0.6672, 0.6671, 0.5422], ["Ga", 0.8333, 0.9993, 0.5424], ["Ga", 0.6656, 0.1655, 0.5421], ["Ga", 0.833, 0.5006, 0.542], ["Ga", 0.0013, 0.8335, 0.5429], ["Ga", 0.0001, 0.3327, 0.5424], ["N", 0.0, 0.5, 0.5288], ["N", 0.1667, 0.8333, 0.5288], ["N", 0.0, 0.0, 0.5288], ["N", 0.1667, 0.3333, 0.5288], ["N", 0.3333, 0.6667, 0.5288], ["N", 0.3333, 0.1667, 0.5288], ["N", 0.5, 0.5, 0.5288], ["N", 0.6667, 0.8333, 0.5288], ["N", 0.5, 0.0, 0.5288], ["N", 0.6667, 0.3333, 0.5288], ["N", 0.8333, 0.6667, 0.5288], ["N", 0.8333, 0.1667, 0.5288], ["Ga", 0.0, 0.5, 0.4871], ["Ga", 0.1667, 0.8333, 0.4871], ["Ga", 0.0, 0.0, 0.4871], ["Ga", 0.1667, 0.3333, 0.4871], ["Ga", 0.3333, 0.6667, 0.4871], ["Ga", 0.3333, 0.1667, 0.4871], ["Ga", 0.5, 0.5, 0.4871], ["Ga", 0.6667, 0.8333, 0.4871], ["Ga", 0.5, 0.0, 0.4871], ["Ga", 0.6667, 0.3333, 0.4871], ["Ga", 0.8333, 0.6667, 0.4871], ["Ga", 0.8333, 0.1667, 0.4871], ["N", 0.1667, 0.6667, 0.4734], ["N", 0.3333, 1.0, 0.4734], ["N", 0.1667, 0.1667, 0.4734], ["N", 0.3333, 0.5, 0.4734], ["N", 0.5, 0.8333, 0.4734], ["N", 0.5, 0.3333, 0.4734], ["N", 0.6667, 0.6667, 0.4734], ["N", 0.8333, 1.0, 0.4734], ["N", 0.6667, 0.1667, 0.4734], ["N", 0.8333, 0.5, 0.4734], ["N", 0.0, 0.8333, 0.4734], ["N", 1.0, 0.3333, 0.4734], ["Ga", 0.1667, 0.6667, 0.4317], ["Ga", 0.3333, 1.0, 0.4317], ["Ga", 0.1667, 0.1667, 0.4317], ["Ga", 0.3333, 0.5, 0.4317], ["Ga", 0.5, 0.8333, 0.4317], ["Ga", 0.5, 0.3333, 0.4317], ["Ga", 0.6667, 0.6667, 0.4317], ["Ga", 0.8333, 1.0, 0.4317], ["Ga", 0.6667, 0.1667, 0.4317], ["Ga", 0.8333, 0.5, 0.4317], ["Ga", 0.0, 0.8333, 0.4317], ["Ga", 1.0, 0.3333, 0.4317], ["N", 0.0, 0.5, 0.4181], ["N", 0.1667, 0.8333, 0.4181], ["N", 0.0, 0.0, 0.4181], ["N", 0.1667, 0.3333, 0.4181], ["N", 0.3333, 0.6667, 0.4181], ["N", 0.3333, 0.1667, 0.4181], ["N", 0.5, 0.5, 0.4181], ["N", 0.6667, 0.8333, 0.4181], ["N", 0.5, 0.0, 0.4181], ["N", 0.6667, 0.3333, 0.4181], ["N", 0.8333, 0.6667, 0.4181], ["N", 0.8333, 0.1667, 0.4181], ["Ga", 0.0, 0.5, 0.3764], ["Ga", 0.1667, 0.8333, 0.3764], ["Ga", 0.0, 0.0, 0.3764], ["Ga", 0.1667, 0.3333, 0.3764], ["Ga", 0.3333, 0.6667, 0.3764], ["Ga", 0.3333, 0.1667, 0.3764], ["Ga", 0.5, 0.5, 0.3764], ["Ga", 0.6667, 0.8333, 0.3764], ["Ga", 0.5, 0.0, 0.3764], ["Ga", 0.6667, 0.3333, 0.3764], ["Ga", 0.8333, 0.6667, 0.3764], ["Ga", 0.8333, 0.1667, 0.3764], ["N", 0.1667, 0.6667, 0.3628], ["N", 0.3333, 1.0, 0.3628], ["N", 0.1667, 0.1667, 0.3628], ["N", 0.3333, 0.5, 0.3628], ["N", 0.5, 0.8333, 0.3628], ["N", 0.5, 0.3333, 0.3628], ["N", 0.6667, 0.6667, 0.3628], ["N", 0.8333, 1.0, 0.3628], ["N", 0.6667, 0.1667, 0.3628], ["N", 0.8333, 0.5, 0.3628], ["N", 0.0, 0.8333, 0.3628], ["N", 1.0, 0.3333, 0.3628], ["H", 0.3333, 1.0, 0.341], ["H", 0.1667, 0.1667, 0.341], ["H", 0.3333, 0.5, 0.341], ["H", 0.5, 0.8333, 0.341], ["H", 0.6667, 0.6667, 0.341], ["H", 0.6667, 0.1667, 0.341], ["H", 0.8333, 0.5, 0.341], ["H", 0.0, 0.8333, 0.341], ["H", 1.0, 0.3333, 0.341], ["Ga", 0.0047, 0.5043, 0.0015], ["Ga", 0.1683, 0.838, 0.9974], ["Ga", 0.0049, 0.0068, 0.9996], ["Ga", 0.1679, 0.3367, 0.0004], ["Ga", 0.3363, 0.6773, 0.9999], ["Ga", 0.3369, 0.1731, 0.0001], ["Ga", 0.5057, 0.5081, 0.9982], ["Ga", 0.6692, 0.8376, 0.9998], ["Ga", 0.4981, 0.0038, 0.0008], ["Ga", 0.6744, 0.3406, 1.0], ["Ga", 0.8411, 0.6749, 0.0], ["Ga", 0.8347, 0.167, 0.0023], ["N", 0.1696, 0.6741, 0.0135], ["N", 0.3319, 0.0035, 0.0132], ["N", 0.17, 0.1726, 0.0142], ["N", 0.3377, 0.5076, 0.0121], ["N", 0.5025, 0.839, 0.0143], ["N", 0.5065, 0.3416, 0.0126], ["N", 0.6716, 0.672, 0.0134], ["N", 0.8364, 0.0012, 0.014], ["N", 0.6663, 0.1705, 0.0138], ["N", 0.8391, 0.5071, 0.0142], ["N", 0.0059, 0.8399, 0.0132], ["N", 0.0014, 0.3348, 0.0148], ["Ga", 0.1674, 0.6684, 0.0551], ["Ga", 0.3324, 0.9999, 0.0549], ["Ga", 0.1669, 0.1672, 0.0553], ["Ga", 0.3345, 0.5012, 0.0545], ["Ga", 0.5005, 0.8339, 0.0554], ["Ga", 0.5011, 0.3349, 0.0547], ["Ga", 0.6674, 0.6673, 0.0549], ["Ga", 0.8339, 0.9994, 0.0553], ["Ga", 0.6662, 0.1672, 0.0554], ["Ga", 0.834, 0.5011, 0.0554], ["Ga", 0.0013, 0.8342, 0.0548], ["Ga", 0.0005, 0.3335, 0.0558], ["N", 0.0, 0.5, 0.069], ["N", 0.1667, 0.8333, 0.069], ["N", 0.0, 0.0, 0.069], ["N", 0.1667, 0.3333, 0.069], ["N", 0.3333, 0.6667, 0.069], ["N", 0.3333, 0.1667, 0.069], ["N", 0.5, 0.5, 0.069], ["N", 0.6667, 0.8333, 0.069], ["N", 0.5, 0.0, 0.069], ["N", 0.6667, 0.3333, 0.069], ["N", 0.8333, 0.6667, 0.069], ["N", 0.8333, 0.1667, 0.069], ["Ga", 0.0, 0.5, 0.1107], ["Ga", 0.1667, 0.8333, 0.1107], ["Ga", 0.0, 0.0, 0.1107], ["Ga", 0.1667, 0.3333, 0.1107], ["Ga", 0.3333, 0.6667, 0.1107], ["Ga", 0.3333, 0.1667, 0.1107], ["Ga", 0.5, 0.5, 0.1107], ["Ga", 0.6667, 0.8333, 0.1107], ["Ga", 0.5, 0.0, 0.1107], ["Ga", 0.6667, 0.3333, 0.1107], ["Ga", 0.8333, 0.6667, 0.1107], ["Ga", 0.8333, 0.1667, 0.1107], ["N", 0.1667, 0.6667, 0.1243], ["N", 0.3333, 1.0, 0.1243], ["N", 0.1667, 0.1667, 0.1243], ["N", 0.3333, 0.5, 0.1243], ["N", 0.5, 0.8333, 0.1243], ["N", 0.5, 0.3333, 0.1243], ["N", 0.6667, 0.6667, 0.1243], ["N", 0.8333, 1.0, 0.1243], ["N", 0.6667, 0.1667, 0.1243], ["N", 0.8333, 0.5, 0.1243], ["N", 0.0, 0.8333, 0.1243], ["N", 1.0, 0.3333, 0.1243], ["Ga", 0.1667, 0.6667, 0.166], ["Ga", 0.3333, 1.0, 0.166], ["Ga", 0.1667, 0.1667, 0.166], ["Ga", 0.3333, 0.5, 0.166], ["Ga", 0.5, 0.8333, 0.166], ["Ga", 0.5, 0.3333, 0.166], ["Ga", 0.6667, 0.6667, 0.166], ["Ga", 0.8333, 1.0, 0.166], ["Ga", 0.6667, 0.1667, 0.166], ["Ga", 0.8333, 0.5, 0.166], ["Ga", 0.0, 0.8333, 0.166], ["Ga", 1.0, 0.3333, 0.166], ["N", 0.0, 0.5, 0.1796], ["N", 0.1667, 0.8333, 0.1796], ["N", 0.0, 0.0, 0.1796], ["N", 0.1667, 0.3333, 0.1796], ["N", 0.3333, 0.6667, 0.1796], ["N", 0.3333, 0.1667, 0.1796], ["N", 0.5, 0.5, 0.1796], ["N", 0.6667, 0.8333, 0.1796], ["N", 0.5, 0.0, 0.1796], ["N", 0.6667, 0.3333, 0.1796], ["N", 0.8333, 0.6667, 0.1796], ["N", 0.8333, 0.1667, 0.1796], ["Ga", 0.0, 0.5, 0.2213], ["Ga", 0.1667, 0.8333, 0.2213], ["Ga", 0.0, 0.0, 0.2213], ["Ga", 0.1667, 0.3333, 0.2213], ["Ga", 0.3333, 0.6667, 0.2213], ["Ga", 0.3333, 0.1667, 0.2213], ["Ga", 0.5, 0.5, 0.2213], ["Ga", 0.6667, 0.8333, 0.2213], ["Ga", 0.5, 0.0, 0.2213], ["Ga", 0.6667, 0.3333, 0.2213], ["Ga", 0.8333, 0.6667, 0.2213], ["Ga", 0.8333, 0.1667, 0.2213], ["N", 0.1667, 0.6667, 0.235], ["N", 0.3333, 1.0, 0.235], ["N", 0.1667, 0.1667, 0.235], ["N", 0.3333, 0.5, 0.235], ["N", 0.5, 0.8333, 0.235], ["N", 0.5, 0.3333, 0.235], ["N", 0.6667, 0.6667, 0.235], ["N", 0.8333, 1.0, 0.235], ["N", 0.6667, 0.1667, 0.235], ["N", 0.8333, 0.5, 0.235], ["N", 0.0, 0.8333, 0.235], ["N", 1.0, 0.3333, 0.235], ["H", 0.3333, 1.0, 0.2567], ["H", 0.1667, 0.1667, 0.2567], ["H", 0.3333, 0.5, 0.2567], ["H", 0.5, 0.8333, 0.2567], ["H", 0.6667, 0.6667, 0.2567], ["H", 0.6667, 0.1667, 0.2567], ["H", 0.8333, 0.5, 0.2567], ["H", 0.0, 0.8333, 0.2567], ["H", 1.0, 0.3333, 0.2567], ["Ti", 0.3526, 0.8612, 0.8584], ["Ga", 0.2347, 0.9753, 0.7048], ["O", 0.205, 0.4083, 0.7331], ["Ti", 0.942, 0.8248, 0.6644], ["O", 0.6639, 0.1239, 0.6786], ["O", 0.0211, 0.5444, 0.7331], ["Ga", 0.8663, 0.5293, 0.7085], ["Ga", 0.5248, 0.8345, 0.7195], ["O", 0.127, 0.9538, 0.7938], ["O", 0.471, 0.4671, 0.8657], ["O", 0.6311, 0.2479, 0.7371], ["O", 0.8415, 0.3744, 0.6901], ["O", 0.3536, 0.6657, 0.637], ["O", 0.7459, 0.552, 0.7298], ["Ga", 0.5217, 0.3172, 0.7218], ["O", 0.9006, 0.8163, 0.9082], ["Ga", 0.1577, 0.1467, 0.6562], ["Ga", 0.163, 0.481, 0.9411], ["O", 0.7171, 0.3772, 0.9609], ["O", 0.7522, 0.9369, 0.8704], ["O", 0.1752, 0.2543, 0.6884], ["Ga", 0.5796, 0.821, 0.8848], ["Ga", 0.3827, 0.8228, 0.7911], ["O", 0.0029, 0.9984, 0.6372], ["O", 0.0157, 0.4831, 0.963], ["O", 0.4499, 0.0138, 0.7855], ["O", 0.8463, 0.0407, 0.7934], ["O", 0.1683, 0.8373, 0.9567], ["O", 0.1681, 0.3332, 0.9608], ["O", 0.6226, 0.3354, 0.8361], ["O", 0.2033, 0.7146, 0.772], ["O", 0.814, 0.1571, 0.9632], ["O", 0.5779, 0.7023, 0.7293], ["O", 0.579, 0.3776, 0.6865], ["Ga", 0.9285, 0.9622, 0.8873], ["O", 0.7331, 0.8026, 0.8184], ["Ga", 0.5076, 0.6645, 0.6556], ["O", 0.4775, 0.9638, 0.6369], ["O", 0.912, 0.2016, 0.8396], ["O", 0.4688, 0.1966, 0.8838], ["Ga", 0.4446, 0.295, 0.8526], ["O", 0.133, 0.1855, 0.8144], ["Ga", 0.6982, 0.5271, 0.9459], ["O", 0.9425, 0.4552, 0.6351], ["Ga", 0.6048, 0.1082, 0.763], ["O", 0.6478, 0.8474, 0.9612], ["O", 0.2895, 0.8475, 0.6965], ["Ti", 0.2055, 0.1923, 0.9403], ["Ga", 0.7137, 0.8535, 0.7813], ["O", 0.3854, 0.1753, 0.819], ["O", 0.1216, 0.8523, 0.7348], ["O", 0.7068, 0.2052, 0.796], ["O", 0.3364, 0.199, 0.6385], ["O", 0.6435, 0.3186, 0.6342], ["Ga", 0.2807, 0.0458, 0.8888], ["O", 0.4189, 0.7448, 0.865], ["O", 0.9997, 0.1526, 0.8864], ["Ga", 0.7415, 0.1988, 0.7125], ["Ga", 0.7751, 0.2912, 0.6543], ["Ga", 0.5407, 0.1474, 0.8184], ["O", 0.2467, 0.1836, 0.8613], ["O", 0.5067, 0.0082, 0.8448], ["Ga", 0.05, 0.6037, 0.6583], ["O", 0.5439, 0.547, 0.9585], ["O", 0.9396, 0.6967, 0.8044], ["Ga", 0.8542, 0.3259, 0.9446], ["Ga", 0.2322, 0.2469, 0.726], ["O", 0.2604, 0.7585, 0.8233], ["Ga", 0.8914, 0.2973, 0.8082], ["Ga", 0.0309, 0.1687, 0.7819], ["Ga", 0.0335, 0.3836, 0.7418], ["O", 0.8566, 0.6859, 0.9601], ["O", 0.1548, 0.0298, 0.9153], ["Ga", 0.0386, 0.9202, 0.7595], ["O", 0.1589, 0.5577, 0.6798], ["Ga", 0.6484, 0.5743, 0.8835], ["O", 0.1722, 0.7759, 0.6391], ["Ga", 0.6495, 0.2787, 0.8969], ["Ga", 0.1103, 0.23, 0.8517], ["Ga", 0.3382, 0.8562, 0.9384], ["Ga", 0.5027, 0.6884, 0.9393], ["Ga", 0.8271, 0.9969, 0.8336], ["O", 0.7894, 0.6158, 0.8566], ["O", 0.4195, 0.3926, 0.7375], ["O", 0.86, 0.7037, 0.6357], ["O", 0.1626, 0.319, 0.638], ["Ga", 0.0842, 0.6657, 0.8054], ["O", 0.3447, 0.6953, 0.7303], ["O", 0.6264, 0.0071, 0.7343], ["O", 0.3149, 0.8952, 0.9], ["O", 0.2939, 0.3107, 0.9127], ["Ga", 0.2115, 0.4282, 0.6714], ["O", 0.6565, 0.83, 0.637], ["Ga", 0.9593, 0.3044, 0.8816], ["O", 0.6004, 0.6836, 0.904], ["O", 0.34, 0.1971, 0.9616], ["Ti", 0.1871, 0.7127, 0.7312], ["O", 0.4848, 0.9977, 0.961], ["O", 0.9731, 0.9485, 0.8464], ["O", 0.7956, 0.1478, 0.6349], ["O", 0.9748, 0.6771, 0.6838], ["O", 0.5303, 0.8706, 0.9188], ["O", 0.2212, 0.9405, 0.8537], ["O", 0.517, 0.8263, 0.6798], ["O", 0.399, 0.5333, 0.6843], ["Ga", 0.3179, 0.4516, 0.8885], ["Ti", 0.1963, 0.0505, 0.8256], ["Ga", 0.3423, 0.8103, 0.6593], ["O", 0.5195, 0.5144, 0.636], ["Ga", 0.6497, 0.0162, 0.9441], ["O", 0.0291, 0.3366, 0.7815], ["O", 0.3319, 0.6915, 0.9598], ["O", 0.8402, 0.8344, 0.7562], ["O", 0.9521, 0.4793, 0.8214], ["O", 0.8875, 0.2192, 0.733], ["Ga", 0.3967, 0.5422, 0.7247], ["Ga", 0.8058, 0.4617, 0.8446], ["Ga", 0.644, 0.984, 0.6538], ["O", 0.0009, 0.3825, 0.9171], ["O", 0.1577, 0.4042, 0.866], ["O", 0.816, 0.3513, 0.8738], ["O", 0.0937, 0.1118, 0.7512], ["O", 0.5316, 0.8075, 0.7804], ["O", 0.3355, 0.1488, 0.7195], ["O", 0.6765, 0.4603, 0.9087], ["Ga", 0.5081, 0.3512, 0.652], ["O", 0.3228, 0.567, 0.9174], ["O", 0.707, 0.1858, 0.9199], ["Ga", 0.8698, 0.7641, 0.8301], ["Ga", 0.7492, 0.7153, 0.7245], ["Ga", 0.0163, 0.8627, 0.9399], ["O", 0.8164, 0.8064, 0.6903], ["O", 0.0301, 0.0159, 0.9608], ["O", 0.1209, 0.9804, 0.6782]]}, "structure_after_r2scan": {"lattice_angstrom": [[9.567, 5.524, 0.0], [-9.567, 5.524, 0.0], [0.0, 0.0, 46.941]], "sites_fractional": [["Ga", 0.9896, 0.4895, 0.5969], ["Ga", 0.1637, 0.8225, 0.5998], ["Ga", 0.9973, 0.9953, 0.598], ["Ga", 0.1643, 0.3312, 0.5989], ["Ga", 0.333, 0.6635, 0.5977], ["Ga", 0.33, 0.1662, 0.5988], ["Ga", 0.5003, 0.5006, 0.5967], ["Ga", 0.6648, 0.8303, 0.5973], ["Ga", 0.4946, 0.9947, 0.5977], ["Ga", 0.6625, 0.3299, 0.5955], ["Ga", 0.8333, 0.667, 0.5977], ["Ga", 0.8292, 0.1608, 0.5967], ["N", 0.1621, 0.6574, 0.5846], ["N", 0.327, 0.9959, 0.5859], ["N", 0.1639, 0.1646, 0.5847], ["N", 0.331, 0.4966, 0.5843], ["N", 0.4977, 0.8304, 0.5834], ["N", 0.4952, 0.3309, 0.5838], ["N", 0.6669, 0.6661, 0.5836], ["N", 0.8316, 0.9955, 0.5839], ["N", 0.661, 0.1615, 0.5833], ["N", 0.8287, 0.4987, 0.5833], ["N", 0.0037, 0.8316, 0.5843], ["N", 0.997, 0.3275, 0.584], ["Ga", 0.1663, 0.6657, 0.5428], ["Ga", 0.3321, 0.9994, 0.5433], ["Ga", 0.1663, 0.1666, 0.543], ["Ga", 0.3326, 0.4995, 0.5427], ["Ga", 0.4999, 0.8331, 0.5423], ["Ga", 0.4989, 0.3329, 0.5423], ["Ga", 0.6671, 0.667, 0.5423], ["Ga", 0.8333, 0.9993, 0.5424], ["Ga", 0.6657, 0.1655, 0.5421], ["Ga", 0.833, 0.5005, 0.5421], ["Ga", 0.0012, 0.8335, 0.5428], ["Ga", 0.0001, 0.3326, 0.5425], ["N", 0.0, 0.5, 0.5288], ["N", 0.1667, 0.8333, 0.5288], ["N", 0.0, 0.0, 0.5288], ["N", 0.1667, 0.3333, 0.5288], ["N", 0.3333, 0.6667, 0.5288], ["N", 0.3333, 0.1667, 0.5288], ["N", 0.5, 0.5, 0.5288], ["N", 0.6667, 0.8333, 0.5288], ["N", 0.5, 0.0, 0.5288], ["N", 0.6667, 0.3333, 0.5288], ["N", 0.8333, 0.6667, 0.5288], ["N", 0.8333, 0.1667, 0.5288], ["Ga", 0.0, 0.5, 0.4871], ["Ga", 0.1667, 0.8333, 0.4871], ["Ga", 0.0, 0.0, 0.4871], ["Ga", 0.1667, 0.3333, 0.4871], ["Ga", 0.3333, 0.6667, 0.4871], ["Ga", 0.3333, 0.1667, 0.4871], ["Ga", 0.5, 0.5, 0.4871], ["Ga", 0.6667, 0.8333, 0.4871], ["Ga", 0.5, 0.0, 0.4871], ["Ga", 0.6667, 0.3333, 0.4871], ["Ga", 0.8333, 0.6667, 0.4871], ["Ga", 0.8333, 0.1667, 0.4871], ["N", 0.1667, 0.6667, 0.4734], ["N", 0.3333, 1.0, 0.4734], ["N", 0.1667, 0.1667, 0.4734], ["N", 0.3333, 0.5, 0.4734], ["N", 0.5, 0.8333, 0.4734], ["N", 0.5, 0.3333, 0.4734], ["N", 0.6667, 0.6667, 0.4734], ["N", 0.8333, 1.0, 0.4734], ["N", 0.6667, 0.1667, 0.4734], ["N", 0.8333, 0.5, 0.4734], ["N", 0.0, 0.8333, 0.4734], ["N", 1.0, 0.3333, 0.4734], ["Ga", 0.1667, 0.6667, 0.4317], ["Ga", 0.3333, 1.0, 0.4317], ["Ga", 0.1667, 0.1667, 0.4317], ["Ga", 0.3333, 0.5, 0.4317], ["Ga", 0.5, 0.8333, 0.4317], ["Ga", 0.5, 0.3333, 0.4317], ["Ga", 0.6667, 0.6667, 0.4317], ["Ga", 0.8333, 1.0, 0.4317], ["Ga", 0.6667, 0.1667, 0.4317], ["Ga", 0.8333, 0.5, 0.4317], ["Ga", 0.0, 0.8333, 0.4317], ["Ga", 1.0, 0.3333, 0.4317], ["N", 0.0, 0.5, 0.4181], ["N", 0.1667, 0.8333, 0.4181], ["N", 0.0, 0.0, 0.4181], ["N", 0.1667, 0.3333, 0.4181], ["N", 0.3333, 0.6667, 0.4181], ["N", 0.3333, 0.1667, 0.4181], ["N", 0.5, 0.5, 0.4181], ["N", 0.6667, 0.8333, 0.4181], ["N", 0.5, 0.0, 0.4181], ["N", 0.6667, 0.3333, 0.4181], ["N", 0.8333, 0.6667, 0.4181], ["N", 0.8333, 0.1667, 0.4181], ["Ga", 0.0, 0.5, 0.3764], ["Ga", 0.1667, 0.8333, 0.3764], ["Ga", 0.0, 0.0, 0.3764], ["Ga", 0.1667, 0.3333, 0.3764], ["Ga", 0.3333, 0.6667, 0.3764], ["Ga", 0.3333, 0.1667, 0.3764], ["Ga", 0.5, 0.5, 0.3764], ["Ga", 0.6667, 0.8333, 0.3764], ["Ga", 0.5, 0.0, 0.3764], ["Ga", 0.6667, 0.3333, 0.3764], ["Ga", 0.8333, 0.6667, 0.3764], ["Ga", 0.8333, 0.1667, 0.3764], ["N", 0.1667, 0.6667, 0.3628], ["N", 0.3333, 1.0, 0.3628], ["N", 0.1667, 0.1667, 0.3628], ["N", 0.3333, 0.5, 0.3628], ["N", 0.5, 0.8333, 0.3628], ["N", 0.5, 0.3333, 0.3628], ["N", 0.6667, 0.6667, 0.3628], ["N", 0.8333, 1.0, 0.3628], ["N", 0.6667, 0.1667, 0.3628], ["N", 0.8333, 0.5, 0.3628], ["N", 0.0, 0.8333, 0.3628], ["N", 1.0, 0.3333, 0.3628], ["H", 0.3333, 1.0, 0.341], ["H", 0.1667, 0.1667, 0.341], ["H", 0.3333, 0.5, 0.341], ["H", 0.5, 0.8333, 0.341], ["H", 0.6667, 0.6667, 0.341], ["H", 0.6667, 0.1667, 0.341], ["H", 0.8333, 0.5, 0.341], ["H", 0.0, 0.8333, 0.341], ["H", 1.0, 0.3333, 0.341], ["Ga", 0.0045, 0.5028, 0.0011], ["Ga", 0.1678, 0.8363, 0.9978], ["Ga", 0.0046, 0.005, 0.9998], ["Ga", 0.167, 0.3343, 0.0005], ["Ga", 0.3365, 0.6757, 0.0], ["Ga", 0.3366, 0.1718, 0.0001], ["Ga", 0.5055, 0.5068, 0.9984], ["Ga", 0.6689, 0.8366, 0.9998], ["Ga", 0.4978, 0.0023, 0.0007], ["Ga", 0.674, 0.3389, 0.0001], ["Ga", 0.8404, 0.6732, 0.0001], ["Ga", 0.8343, 0.1657, 0.0023], ["N", 0.1693, 0.6722, 0.0134], ["N", 0.3318, 0.0024, 0.0132], ["N", 0.17, 0.171, 0.0143], ["N", 0.3372, 0.5057, 0.0121], ["N", 0.5026, 0.8381, 0.0144], ["N", 0.5062, 0.3402, 0.0126], ["N", 0.6714, 0.671, 0.0134], ["N", 0.8364, 0.0001, 0.014], ["N", 0.6661, 0.1692, 0.0138], ["N", 0.8391, 0.5057, 0.0141], ["N", 0.0054, 0.8382, 0.0133], ["N", 0.0011, 0.3337, 0.0147], ["Ga", 0.1672, 0.668, 0.0551], ["Ga", 0.3324, 0.9998, 0.0549], ["Ga", 0.1669, 0.167, 0.0554], ["Ga", 0.3343, 0.501, 0.0546], ["Ga", 0.5005, 0.8339, 0.0554], ["Ga", 0.501, 0.3347, 0.0547], ["Ga", 0.6674, 0.6673, 0.0549], ["Ga", 0.8338, 0.9993, 0.0554], ["Ga", 0.666, 0.167, 0.0554], ["Ga", 0.8341, 0.501, 0.0554], ["Ga", 0.0011, 0.8339, 0.0549], ["Ga", 0.0004, 0.3334, 0.0558], ["N", 0.0, 0.5, 0.069], ["N", 0.1667, 0.8333, 0.069], ["N", 0.0, 0.0, 0.069], ["N", 0.1667, 0.3333, 0.069], ["N", 0.3333, 0.6667, 0.069], ["N", 0.3333, 0.1667, 0.069], ["N", 0.5, 0.5, 0.069], ["N", 0.6667, 0.8333, 0.069], ["N", 0.5, 0.0, 0.069], ["N", 0.6667, 0.3333, 0.069], ["N", 0.8333, 0.6667, 0.069], ["N", 0.8333, 0.1667, 0.069], ["Ga", 0.0, 0.5, 0.1107], ["Ga", 0.1667, 0.8333, 0.1107], ["Ga", 0.0, 0.0, 0.1107], ["Ga", 0.1667, 0.3333, 0.1107], ["Ga", 0.3333, 0.6667, 0.1107], ["Ga", 0.3333, 0.1667, 0.1107], ["Ga", 0.5, 0.5, 0.1107], ["Ga", 0.6667, 0.8333, 0.1107], ["Ga", 0.5, 0.0, 0.1107], ["Ga", 0.6667, 0.3333, 0.1107], ["Ga", 0.8333, 0.6667, 0.1107], ["Ga", 0.8333, 0.1667, 0.1107], ["N", 0.1667, 0.6667, 0.1243], ["N", 0.3333, 1.0, 0.1243], ["N", 0.1667, 0.1667, 0.1243], ["N", 0.3333, 0.5, 0.1243], ["N", 0.5, 0.8333, 0.1243], ["N", 0.5, 0.3333, 0.1243], ["N", 0.6667, 0.6667, 0.1243], ["N", 0.8333, 1.0, 0.1243], ["N", 0.6667, 0.1667, 0.1243], ["N", 0.8333, 0.5, 0.1243], ["N", 0.0, 0.8333, 0.1243], ["N", 1.0, 0.3333, 0.1243], ["Ga", 0.1667, 0.6667, 0.166], ["Ga", 0.3333, 1.0, 0.166], ["Ga", 0.1667, 0.1667, 0.166], ["Ga", 0.3333, 0.5, 0.166], ["Ga", 0.5, 0.8333, 0.166], ["Ga", 0.5, 0.3333, 0.166], ["Ga", 0.6667, 0.6667, 0.166], ["Ga", 0.8333, 1.0, 0.166], ["Ga", 0.6667, 0.1667, 0.166], ["Ga", 0.8333, 0.5, 0.166], ["Ga", 0.0, 0.8333, 0.166], ["Ga", 1.0, 0.3333, 0.166], ["N", 0.0, 0.5, 0.1796], ["N", 0.1667, 0.8333, 0.1796], ["N", 0.0, 0.0, 0.1796], ["N", 0.1667, 0.3333, 0.1796], ["N", 0.3333, 0.6667, 0.1796], ["N", 0.3333, 0.1667, 0.1796], ["N", 0.5, 0.5, 0.1796], ["N", 0.6667, 0.8333, 0.1796], ["N", 0.5, 0.0, 0.1796], ["N", 0.6667, 0.3333, 0.1796], ["N", 0.8333, 0.6667, 0.1796], ["N", 0.8333, 0.1667, 0.1796], ["Ga", 0.0, 0.5, 0.2213], ["Ga", 0.1667, 0.8333, 0.2213], ["Ga", 0.0, 0.0, 0.2213], ["Ga", 0.1667, 0.3333, 0.2213], ["Ga", 0.3333, 0.6667, 0.2213], ["Ga", 0.3333, 0.1667, 0.2213], ["Ga", 0.5, 0.5, 0.2213], ["Ga", 0.6667, 0.8333, 0.2213], ["Ga", 0.5, 0.0, 0.2213], ["Ga", 0.6667, 0.3333, 0.2213], ["Ga", 0.8333, 0.6667, 0.2213], ["Ga", 0.8333, 0.1667, 0.2213], ["N", 0.1667, 0.6667, 0.235], ["N", 0.3333, 1.0, 0.235], ["N", 0.1667, 0.1667, 0.235], ["N", 0.3333, 0.5, 0.235], ["N", 0.5, 0.8333, 0.235], ["N", 0.5, 0.3333, 0.235], ["N", 0.6667, 0.6667, 0.235], ["N", 0.8333, 1.0, 0.235], ["N", 0.6667, 0.1667, 0.235], ["N", 0.8333, 0.5, 0.235], ["N", 0.0, 0.8333, 0.235], ["N", 1.0, 0.3333, 0.235], ["H", 0.3333, 1.0, 0.2567], ["H", 0.1667, 0.1667, 0.2567], ["H", 0.3333, 0.5, 0.2567], ["H", 0.5, 0.8333, 0.2567], ["H", 0.6667, 0.6667, 0.2567], ["H", 0.6667, 0.1667, 0.2567], ["H", 0.8333, 0.5, 0.2567], ["H", 0.0, 0.8333, 0.2567], ["H", 1.0, 0.3333, 0.2567], ["Ti", 0.3469, 0.8517, 0.8588], ["Ga", 0.2322, 0.9709, 0.705], ["O", 0.2026, 0.405, 0.7341], ["Ti", 0.9411, 0.8225, 0.6646], ["O", 0.6623, 0.1218, 0.6788], ["O", 0.0184, 0.5409, 0.7336], ["Ga", 0.8664, 0.5285, 0.7088], ["Ga", 0.5225, 0.8315, 0.7194], ["O", 0.1231, 0.9463, 0.7939], ["O", 0.4646, 0.4579, 0.8659], ["O", 0.6258, 0.2427, 0.7377], ["O", 0.8376, 0.372, 0.6906], ["O", 0.3516, 0.6646, 0.6373], ["O", 0.7483, 0.5534, 0.7303], ["Ga", 0.5158, 0.3099, 0.7221], ["O", 0.894, 0.8093, 0.9089], ["Ga", 0.1566, 0.1452, 0.6565], ["Ga", 0.1554, 0.4678, 0.9405], ["O", 0.7159, 0.374, 0.9609], ["O", 0.7451, 0.9271, 0.8703], ["O", 0.1727, 0.2516, 0.6889], ["Ga", 0.5727, 0.8129, 0.8848], ["Ga", 0.3784, 0.815, 0.7912], ["O", 0.003, 0.9971, 0.6372], ["O", 0.0139, 0.4778, 0.9626], ["O", 0.4458, 0.0061, 0.786], ["O", 0.8436, 0.0354, 0.7938], ["O", 0.1667, 0.833, 0.9571], ["O", 0.1625, 0.3242, 0.961], ["O", 0.6183, 0.326, 0.8371], ["O", 0.199, 0.7081, 0.7722], ["O", 0.8112, 0.1533, 0.9633], ["O", 0.5766, 0.7, 0.7294], ["O", 0.5751, 0.3738, 0.6871], ["Ga", 0.9193, 0.9522, 0.8874], ["O", 0.7296, 0.7957, 0.8182], ["Ga", 0.5052, 0.663, 0.656], ["O", 0.4781, 0.9637, 0.6369], ["O", 0.9051, 0.1938, 0.8402], ["O", 0.4646, 0.1888, 0.8844], ["Ga", 0.4394, 0.2859, 0.8531], ["O", 0.128, 0.1768, 0.8153], ["Ga", 0.6966, 0.5236, 0.9459], ["O", 0.9423, 0.4548, 0.6354], ["Ga", 0.6001, 0.1022, 0.7633], ["O", 0.648, 0.8452, 0.9612], ["O", 0.2889, 0.8448, 0.6965], ["Ti", 0.2015, 0.1849, 0.9404], ["Ga", 0.711, 0.8486, 0.7813], ["O", 0.3811, 0.1668, 0.8194], ["O", 0.1199, 0.8482, 0.7349], ["O", 0.702, 0.1984, 0.7964], ["O", 0.3355, 0.1977, 0.6388], ["O", 0.6437, 0.3188, 0.6346], ["Ga", 0.2766, 0.0373, 0.8891], ["O", 0.4101, 0.7322, 0.8656], ["O", 0.9931, 0.1427, 0.8868], ["Ga", 0.7379, 0.196, 0.7129], ["Ga", 0.7747, 0.2901, 0.6547], ["Ga", 0.5361, 0.1389, 0.8189], ["O", 0.2418, 0.1716, 0.8618], ["O", 0.5016, 0.9983, 0.8452], ["Ga", 0.0507, 0.6032, 0.6586], ["O", 0.5428, 0.5441, 0.9587], ["O", 0.9366, 0.6892, 0.8054], ["Ga", 0.8502, 0.3202, 0.9444], ["Ga", 0.2296, 0.2445, 0.7266], ["O", 0.2567, 0.7498, 0.8235], ["Ga", 0.8865, 0.2893, 0.8087], ["Ga", 0.0287, 0.1635, 0.7826], ["Ga", 0.0308, 0.3798, 0.7424], ["O", 0.8555, 0.6817, 0.9602], ["O", 0.1514, 0.0213, 0.9158], ["Ga", 0.0366, 0.9165, 0.7595], ["O", 0.1539, 0.5523, 0.6806], ["Ga", 0.6416, 0.566, 0.8837], ["O", 0.1715, 0.7753, 0.6392], ["Ga", 0.6463, 0.273, 0.8967], ["Ga", 0.1067, 0.2196, 0.8528], ["Ga", 0.3356, 0.8517, 0.9389], ["Ga", 0.4996, 0.6854, 0.9397], ["Ga", 0.8229, 0.9895, 0.8338], ["O", 0.7826, 0.6079, 0.8567], ["O", 0.418, 0.3899, 0.7376], ["O", 0.8592, 0.7025, 0.6357], ["O", 0.1616, 0.3174, 0.6382], ["Ga", 0.0807, 0.658, 0.8056], ["O", 0.343, 0.6928, 0.7305], ["O", 0.6229, 0.0038, 0.7343], ["O", 0.3108, 0.8871, 0.9004], ["O", 0.2847, 0.3032, 0.9124], ["Ga", 0.2087, 0.4252, 0.6718], ["O", 0.6548, 0.8285, 0.637], ["Ga", 0.9528, 0.2951, 0.8811], ["O", 0.5928, 0.6751, 0.904], ["O", 0.3379, 0.1931, 0.9615], ["Ti", 0.1847, 0.7084, 0.7313], ["O", 0.4836, 0.9944, 0.961], ["O", 0.9677, 0.9401, 0.8469], ["O", 0.7953, 0.1474, 0.6351], ["O", 0.9749, 0.6762, 0.684], ["O", 0.5279, 0.8656, 0.9187], ["O", 0.2176, 0.9315, 0.854], ["O", 0.5161, 0.8248, 0.6798], ["O", 0.396, 0.532, 0.6846], ["Ga", 0.3135, 0.4473, 0.8885], ["Ti", 0.1921, 0.0416, 0.8258], ["Ga", 0.3428, 0.8117, 0.6592], ["O", 0.5172, 0.5124, 0.6364], ["Ga", 0.6474, 0.0116, 0.944], ["O", 0.0252, 0.3302, 0.7821], ["O", 0.3365, 0.6923, 0.9601], ["O", 0.8389, 0.8319, 0.7563], ["O", 0.9475, 0.4715, 0.8216], ["O", 0.8846, 0.2167, 0.7332], ["Ga", 0.3944, 0.5391, 0.7251], ["Ga", 0.8019, 0.4559, 0.8446], ["Ga", 0.6441, 0.983, 0.654], ["O", 0.995, 0.3705, 0.9169], ["O", 0.1522, 0.3947, 0.8661], ["O", 0.814, 0.3483, 0.8742], ["O", 0.0924, 0.1085, 0.7518], ["O", 0.5294, 0.8033, 0.7806], ["O", 0.331, 0.1442, 0.7199], ["O", 0.6721, 0.4541, 0.9088], ["Ga", 0.5074, 0.35, 0.6524], ["O", 0.3161, 0.5594, 0.9178], ["O", 0.7032, 0.1795, 0.9197], ["Ga", 0.8643, 0.7564, 0.8305], ["Ga", 0.7484, 0.7141, 0.7244], ["Ga", 0.0137, 0.8574, 0.94], ["O", 0.8147, 0.8047, 0.6902], ["O", 0.029, 0.0111, 0.9611], ["O", 0.1197, 0.9778, 0.6783]]}, "definitions": "The barrier for holes is the channel's valence edge less the insulator's, and that for electrons is the insulator's conduction edge less the channel's. By our own rule, the glass's valence edge passes over one filled level for every 20 anions, which in oxides usually puts it 0.2 to 0.7 eV under the highest, and with nitrogen can put it further. Its conduction edge passes over up to as many empty levels that are spread over fewer than ten atoms.", "run_times": ["r²SCAN and HSE06 on the channel's crystal (4 atoms): 11 s on 16 vCPUs (Intel Xeon).", "melt, quench and vibrations of the glass with PET-MAD, 6 runs (120 atoms): 1,070 to 3,274 s each on 4 vCPUs (AMD EPYC, Intel Xeon).", "r²SCAN relaxation of the glass in the DFT code, 6 runs (120 atoms): 166 to 704 s each on 16 vCPUs (AMD EPYC, Intel Xeon).", "levels of the glass in the DFT code, once with HSE06 and twice with dielectric-dependent PBE0, 6 runs (120 atoms): 421 to 1,448 s each on 16 vCPUs (AMD EPYC, Intel Xeon).", "melt and quench of the insulator on the channel with PET-MAD, 10 runs (302 atoms): 1,034 to 2,246 s each on 16 vCPUs (AMD EPYC, Intel Xeon).", "r²SCAN relaxation of the stack in the DFT code, 10 runs (392 atoms): 393 to 723 s each on 16 vCPUs (AMD EPYC, Intel Xeon)."]}